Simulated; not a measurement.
{"formula": "LiInRh4O8", "space_group": "F-43m", "property": "Seebeck coefficient against doping and temperature", "of": {"carriers": "electrons"}, "method": {"name": "Boltzmann equation at a constant relaxation time, on r²SCAN's bands with spin–orbit coupling", "program": "The DFT code and BoltzTraP2 26.3.1", "known_error": "In our tests on 18 doped crystals with gaps under 1 eV in r²SCAN, it missed 76 measured coefficients by 24 μV/K in the median, and nine in ten by under 100."}, "notes": ["BoltzTraP2 interpolated the bands from 56 k-points that symmetry leaves distinct, and misses further points near the edges by about 1 meV.", "Each mass is that of one parabolic band with as many electrons and the same conductivity or Seebeck coefficient. Those are of the electrons alone, and count the undoped crystal's own among them.", "While one sign of carrier conducts, the coefficient depends on how the relaxation time changes with energy, and not on its length. The second set of values has scattering in proportion to the density of states, which in doped crystals missed measurements by more, nearly always falling short, and sometimes had the wrong sign.", "The highest power factor is sought among the dopings of 10¹⁷ to 10²¹ per cm³ that give the coefficient the carriers' own sign, and leave the Fermi level within 0.5 eV of the gap.", "Doping only moves the Fermi level in the static crystal's bands, which is crude at 10²¹ per cm³. Phonon drag and polarons are left out, and whether the crystal can be so doped or so heated isn't calculated.", "The remaining notes are on the crystal's structure and ground state.", "The gap of an oxide of Zn, Cd, In or tetravalent Sn in r²SCAN is often half the real one."], "caution": "Some of these results are doubtful; see the notes after them.", "structure": {"cell": {"a": 8.648}, "sites": [["Li", "4a", 0, 0, 0], ["In", "4c", 0.25, 0.25, 0.25], ["Rh", "16e", 0.6272, 0.6272, 0.6272], ["O", "16e", 0.3885, 0.3885, 0.3885], ["O", "16e", 0.8615, 0.8615, 0.8615]], "relaxed_in": "r²SCAN", "starting_structure": "a calculated one from the Materials Cloud three-dimensional crystals database, as copied in the data set Massive Atomic Diversity"}, "values": {"net_doping_per_cm3": [1e+18, 1e+19, 1e+20, 1e+21], "seebeck_coefficient_microvolt_per_K": {"300 K": [-506, -310, -134, -36], "600 K": [-598, -402, -212, -71], "900 K": [-503, -448, -263, -100]}, "seebeck_coefficient_with_scattering_by_density_of_states_microvolt_per_K": {"300 K": [-453, -259, -94, -9], "600 K": [-543, -346, -159, -26], "900 K": [-502, -392, -204, -48]}, "conductivity_over_relaxation_time_1e18_per_ohm_m_s": {"300 K": [0.051, 0.51, 4.9, 39], "600 K": [0.048, 0.48, 4.6, 38], "900 K": [0.13, 0.46, 4.3, 35]}, "undoped_seebeck_coefficient_microvolt_per_K": {"600 K": -685, "900 K": -490}, "undoped_seebeck_coefficient_with_scattering_by_density_of_states_microvolt_per_K": {"600 K": -786, "900 K": -520}, "undoped_conductivity_over_relaxation_time_1e18_per_ohm_m_s": {"600 K": 0.0029, "900 K": 0.11}, "undoped_carriers_of_each_sign_per_cm3": {"600 K": 5.6e+16, "900 K": 2.3e+18}, "fermi_level_above_the_conduction_band_bottom_eV": {"300 K": [-0.09, -0.03, 0.06, 0.28], "600 K": [-0.23, -0.11, 0.02, 0.27], "900 K": [-0.32, -0.22, -0.03, 0.25]}, "conductivity_mass_in_electron_masses": {"300 K": [0.55, 0.55, 0.57, 0.72], "600 K": [0.59, 0.59, 0.61, 0.75], "900 K": [0.64, 0.65, 0.66, 0.8]}, "seebeck_mass_in_electron_masses": {"300 K": [1.1, 1.1, 1.1, 1.2], "600 K": [1.1, 1.1, 1.1, 1.2], "900 K": [1.2, 1.2, 1.2, 1.2]}, "highest_power_factor_over_relaxation_time_1e10_W_per_m_K2_s": {"300 K": 8.9, "600 K": 24, "900 K": 40}, "doping_at_that_power_factor_per_cm3": {"300 K": 1e+20, "600 K": 3e+20, "900 K": 4e+20}, "seebeck_coefficient_at_that_power_factor_microvolt_per_K": {"300 K": -131, "600 K": -138, "900 K": -150}, "gap_of_these_bands_eV": 0.94}, "ground_state": {"method": "r²SCAN", "program": "dft", "energy_above_hull_meV_per_atom": 5, "magnetic_order": "none"}, "notes_on_the_results": {"notes": ["The undoped crystal's own electrons and holes change the coefficient by 10 μV/K or more up to 10¹⁸ per cm³ at 900 K, and the second set's often at heavier doping and lower temperature too. Those values hang on the gap, and on giving electrons and holes the same relaxation time. r²SCAN usually makes a gap too narrow. HSE06 gives these bands a gap of 2.36 eV.", "The bands have a gap of 0.94 eV, against a gap of 0.94 eV without spin–orbit coupling.", "Within 0.3 eV of their bottom, the conduction bands have minima at X (3 valleys). Valleys with a barrier of under 15 meV between them count as one.", "The undoped values hang on the gap, and the coefficient above all on the assumption that electrons and holes have the same relaxation time. At 600 K they hold only for a perfect crystal, since a real one's defects can outnumber so few carriers. At 600 K the coefficient can be tens of μV/K off, since the sums count no state over 18 kT from the Fermi level. At 300 K the gap is too wide for the sums to give them."]}, "run_times": {"this_property": ["r²SCAN+SOC single point with band energies, 3 runs (14 atoms, 5×5×5 k-mesh): from 8 s (bands at 16 k-points) to 21 s (bands at 44 k-points) on 16 vCPUs (AMD EPYC), summing to 37 s.", "BoltzTraP2, band interpolation and Boltzmann transport (14 atoms, 28 bands, 56 irreducible k-points): 14 s on 4 vCPUs (AMD EPYC).", "BoltzTraP2, band interpolation and search for valleys (14 atoms, 28 bands, 56 irreducible k-points): 4 s on 4 vCPUs (AMD EPYC).", "Together these used 11 vCPU-minutes."]}}